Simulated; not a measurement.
{"formula": "BiVO4", "space_group": "Cmcm", "property": "Bader charges", "method": {"name": "r²SCAN, with Bader's analysis of the density", "program": "our DFT code", "known_error": "In our tests on over 100 crystals, our DFT code's and VASP's mean charges of an element differed by 0.01 e in the median, and by about 0.3 e at most, in perchlorates, where our DFT code's match a calculation with all the electrons."}, "notes": ["Sites are numbered by element in the order of the structure's list, and are given only where an element's atoms differ by 0.05 e or more.", "A Bader charge is not an oxidation state: in a salt it's usually smaller, and in an alloy it also counts how the atoms share the space.", "Our own script averages the atoms' charges, and gives any maximum of the density on a bond between two like atoms of a non-metal or metalloid to those atoms.", "The values leave out spin–orbit coupling.", "The remaining notes are on the crystal's structure and ground state.", "With spin–orbit coupling a gap in r²SCAN is usually too narrow, so it needn't be nearer the real one than the gap without."], "values": {"mean_charges_e": {"Bi": 2.11, "V": 2.25, "O": -1.09}, "charges_of_unlike_sites_e": {"O1": -1.03, "O2": -1.15}, "mean_basin_volumes_Å3": {"Bi": 18.0, "V": 7.8, "O": 17.3}}, "structure": {"cell": {"a": 5.887, "b": 8.804, "c": 7.422}, "sites": [["Bi", "4a", 0, 0, 0], ["V", "4c", 0, 0.3647, 0.25], ["O", "8f", 0, 0.2579, 0.0636], ["O", "8g", 0.2492, 0.4749, 0.25]], "relaxed_in": "r²SCAN", "starting_structure": "a calculated one from the Alexandria database"}, "ground_state": {"method": "r²SCAN", "program": "our DFT code", "energy_above_hull_meV_per_atom": 55, "magnetic_order": "none"}, "notes_on_the_results": {"notes": ["The remaining notes are on the crystal's structure and ground state.", "The crystal lies 55 meV per atom above another structure of this formula, one from the Materials Project in space group I4_1/a.", "Without spin–orbit coupling, a wide gap in r²SCAN of an oxide of Bi is typically within about 10% of the measured edge of absorption."]}, "run_times": {"this_property": ["Our DFT code, r²SCAN single point with Bader charges (12 atoms, 245 k-points): 17 s on 4 vCPUs (AMD EPYC)."]}}